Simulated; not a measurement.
{"formula": "ScMn2CP", "space_group": "Cmcm", "property": "plasma frequency and Fermi velocity", "method": {"name": "r²SCAN", "program": "The DFT code and BoltzTraP2 26.3.1", "known_error": "In our tests on 28 metals, its plasma frequencies missed the measured ones by 13% in the median and were mostly too high, most of all in the magnets Fe and FeSn, at 1.7 and 2.6 times the measured."}, "notes": ["BoltzTraP2 interpolated the bands from 700 irreducible k-points. The sums over the Fermi surface are at 300 K, without spin–orbit coupling. The plasma frequency is Drude's, unscreened. All electrons are taken to have one mean free path λ, which isn't calculated. Correlations that make electrons heavier are left out.", "These are the figures of the magnetic order that is given, and can change much with that order.", "The remaining notes are on the crystal's structure and ground state.", "r²SCAN can give a metal moments that are too large, or that the real one lacks, and can choose the wrong order."], "caution": "Some of these results are doubtful; see the notes after them.", "values": {"plasma_frequency_eV": 1.25, "rms_fermi_velocity_1e5_m_per_s": 1.7, "resistivity_times_mean_free_path_1e-16_ohm_m2": 58.4, "lowest_plasma_frequency_eV": 0.67, "highest_plasma_frequency_eV": 1.55, "resistivity_times_mean_free_path_along_best_axis_1e-16_ohm_m2": 36.3, "resistivity_times_mean_free_path_along_worst_axis_1e-16_ohm_m2": 174}, "structure": {"cell": {"a": 3.464, "b": 10.774, "c": 6.774}, "sites": [["Sc", "4c", 0, 0.4654, 0.25], ["Mn", "8f", 0, 0.1659, 0.0538], ["C", "4a", 0, 0, 0], ["P", "4c", 0, 0.7364, 0.25]], "relaxed_in": "r²SCAN", "starting_structure": "a calculated one from the Alexandria database"}, "ground_state": {"method": "r²SCAN", "program": "dft", "energy_above_hull_meV_per_atom": 58, "magnetic_order": "antiferromagnetic"}, "notes_on_the_results": {"notes": ["The plasma frequency is 1.55 eV along c, 1.34 along a and 0.67 along b, with a root mean square of 1.25. On their own k-mesh, these sums have 0.26 states per eV and atom at the Fermi level.", "The resistivity times λ is 36.3 × 10⁻¹⁶ Ω m² along c, 55.3 along a and 174 along b, with a harmonic mean of 58.4.", "In this method it has few carriers, whose number rests on a slight overlap of the bands, so these figures are only rough."]}, "run_times": {"this_property": ["r²SCAN single point with band energies, 5 runs (10 atoms, 750 k-points, spin-polarised): from 28 s (bands at 120 k-points) to 44 s (bands at 700 k-points) on 16 vCPUs (AMD EPYC), summing to 3.1 min.", "BoltzTraP2, band interpolation and Boltzmann transport, 3 runs (10 atoms, 8 bands): from 4 s (120 irreducible k-points) to 7 s (700 irreducible k-points) on 4 vCPUs (AMD EPYC), summing to 17 s.", "Together these used 50 vCPU-minutes."]}}